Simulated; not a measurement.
{"series": "Ions by the loss of X from Ga(AsH3)X2, in the gas", "what_changes": "the ligand X", "about": "These values are gathered from the members' own records, and the series may have further members that aren't given here. A pair of members is compared in the methods that have both. The methods disagree on it if two put it in opposite orders, each by more than any stated margin, and it's otherwise too close to tell if one is within that margin. Signs are counted likewise. A percentage is null where the mean size is within the margin. Agreement between methods doesn't show that they're right.", "quantities": [{"quantity": "the threshold at 0 K of dissociative attachment, with the electron on what is lost, in eV"}, {"quantity": "the threshold at 0 K of dissociative ionisation, in eV", "methods_and_checks": ["A threshold is the least energy that an electron has to bring for the parts at rest, with no barrier or resonance calculated, and a negative one means that the step gives out energy. Single points in PySCF, in a triple-zeta basis with diffuse functions (quadruple zeta for CCSD(T)), on ωB97X-D3(BJ) structures, with a shared spin–orbit shift and, unless the value is vertical, zero-point energy. A member may never have been made. Each ion has the lowest form that any start reached. Other isomers weren't searched for, and may lie lower. The check that follows covers only the members that are marked as within it. On 16 measured thresholds of dissociative ionisation (of halomethanes, three hydrides and three carbonyls), ωB97M-V is off by a mean of 0.25 eV (2.1%), which passes the limit of 3% that was set beforehand, as do its trends."], "members": [{"member": "e⁻ + GaH2(AsH3) → GaH(AsH3)⁺ + H + 2 e⁻ (X = H)", "ωB97M-V": 9.21, "PBE0-D3(BJ)": 9.15, "r²SCAN-D4": 9.31, "B2GP-PLYP-D3(BJ)": 9.11, "CCSD(T)": 9.29}, {"member": "e⁻ + GaMe2(AsH3) → GaMe(AsH3)⁺ + CH3 + 2 e⁻ (X = Me)", "ωB97M-V": 8.54, "PBE0-D3(BJ)": 8.49, "r²SCAN-D4": 8.46, "B2GP-PLYP-D3(BJ)": 8.46, "CCSD(T)": 8.61}, {"member": "e⁻ + GaCl2(AsH3) → GaCl(AsH3)⁺ + Cl + 2 e⁻ (X = Cl)", "ωB97M-V": 10.64, "PBE0-D3(BJ)": 10.62, "r²SCAN-D4": 10.73, "B2GP-PLYP-D3(BJ)": 10.57, "CCSD(T)": 10.64}], "agreement": {"margin": 0.05, "all methods": {"on_each_member's_sign": {"agree": 3, "disagree": 0}, "on_each_pair's_order": {"agree": 3, "disagree": 0}}, "PBE0-D3(BJ) against ωB97M-V": {"on_each_member's_sign": {"agree": 3, "disagree": 0}, "on_each_pair's_order": {"agree": 3, "disagree": 0}, "mean_difference": -0.0433, "mean_absolute_difference_as_percent_of_the_mean_size": 0.5, "mean_absolute_difference_in_changes_between_members_as_percent_of_their_mean_size": 1.9}, "r²SCAN-D4 against ωB97M-V": {"on_each_member's_sign": {"agree": 3, "disagree": 0}, "on_each_pair's_order": {"agree": 3, "disagree": 0}, "mean_difference": 0.0367, "mean_absolute_difference_as_percent_of_the_mean_size": 1.0, "mean_absolute_difference_in_changes_between_members_as_percent_of_their_mean_size": 8.6}, "B2GP-PLYP-D3(BJ) against ωB97M-V": {"on_each_member's_sign": {"agree": 3, "disagree": 0}, "on_each_pair's_order": {"agree": 3, "disagree": 0}, "mean_difference": -0.0833, "mean_absolute_difference_as_percent_of_the_mean_size": 0.9, "mean_absolute_difference_in_changes_between_members_as_percent_of_their_mean_size": 1.4}, "CCSD(T) against ωB97M-V": {"on_each_member's_sign": {"agree": 3, "disagree": 0}, "on_each_pair's_order": {"agree": 3, "disagree": 0}, "mean_difference": 0.05, "mean_absolute_difference_as_percent_of_the_mean_size": 0.5, "mean_absolute_difference_in_changes_between_members_as_percent_of_their_mean_size": 3.8}}}, {"quantity": "the threshold at 0 K of dissociative attachment, with the electron on what remains, in eV"}]}